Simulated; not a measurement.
{"formula": "Ni2TiO4", "space_group": "Fd-3m", "property": "refractive index and optical absorption", "method": {"name": "r²SCAN+U by independent particles, moved to HSE06's gap, without excitons, local fields, phonons or spin–orbit coupling", "program": "dft", "known_error": "We have no test on magnets, and in our tests on 54 other crystals with direct gaps over 1.2 eV, it missed the refractive index measured below the gap by 3% on average."}, "notes": ["In a magnet one shift for all transitions is crude, and those within an ion's own shell, which colour many such crystals, are missing.", "The onsets share the error of HSE06's gap. In our tests on 44 magnetic insulators of 3d metals, HSE06 missed the measured gap, mostly an edge of absorption, by 0.7 eV on average, and was usually too wide.", "The remaining notes are on the crystal's structure and ground state.", "In our tests on oxides of divalent Mn or Ni, the gap in r²SCAN with a U was mostly too narrow, by up to 1.8 eV.", "r²SCAN+U can choose the wrong magnetic order, or give one to a crystal that really has none."], "values": {"refractive_index_at_long_wavelengths": 2.12, "electronic_permittivity": 4.49, "refractive_index_at_589_nm": 2.17, "abbe_number": 28, "onset_of_direct_absorption_at_1_per_μm_eV": 4.77, "onset_above_band_gap_eV": 0.82, "onset_of_direct_absorption_at_10_per_μm_eV": 5.15, "direct_absorption_at_589_nm_per_μm": 0, "efficiency_of_an_ideal_solar_cell_0.5_μm_thick_by_direct_absorption_percent": 0.0}, "structure": {"origin_choice": 2, "cell": {"a": 8.352}, "sites": [["Ni", "16c", 0, 0, 0], ["Ti", "8b", 0.375, 0.375, 0.375], ["O", "32e", 0.2477, 0.2477, 0.2477]], "relaxed_in": "r²SCAN+U (U = 2.4 eV on Ni and 1.4 eV on Ti)", "starting_structure": "a calculated one from the Alexandria database"}, "ground_state": {"method": "r²SCAN+U", "program": "dft", "energy_above_hull_meV_per_atom": 3, "magnetic_order": "ferromagnetic"}, "notes_on_the_results": {"notes": ["Every transition is moved up by 1.15 eV, which makes the least direct gap 4.76 eV, as in HSE06. The band gap in HSE06 is 3.94 eV, and without a phonon or the flip of a spin nothing is absorbed between the two.", "The transition across r²SCAN+U's least direct gap, at Γ, is weak: its Kane energy 2|p|²/m is 0.80 eV, as a mean over polarisations. Several states lie at each end, and the Kane energy is summed over those at one end. The first transition at that point whose mean Kane energy is 1 eV or more lies 0.94 eV higher.", "Up to 12 eV, the mean ε₂, smoothed, has peaks of 5.1 at 6.0 eV, 6.0 at 6.9 eV and 6.9 at 7.8 eV."]}, "run_times": {"this_property": ["HSE06 single point (14 atoms, 4×4×4 k-mesh, spin-polarised): 54 s on 16 vCPUs (AMD EPYC).", "r²SCAN+U single point with independent-particle optics, 2 runs (14 atoms, 432 k-points, spin-polarised): 29 s (1 k-point for the optics, 53 empty bands) and 7.6 min (66 empty bands) on 4 vCPUs (AMD EPYC).", "Together these used 47 vCPU-minutes."]}}